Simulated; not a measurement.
{"formula": "Rb3Nd2SmTe6", "space_group": "C2/m", "property": "effective masses", "method": {"name": "r²SCAN+rVV10 without spin–orbit coupling or phonons, as the bare bands' conductivity masses, averaged over each edge's carriers at 300 K", "program": "Our DFT code and BoltzTraP2 26.3.1", "known_error": "We have no test with 4f electrons in the core, and in our tests against HSE06 with spin–orbit coupling, r²SCAN's mean masses were 8% off for the electrons of 12 semiconductors and 13% off for the holes of nine, which were mostly too light."}, "notes": ["A carrier's mass is the harmonic mean over directions.", "The distance to the next band is the least at one k-point, among the states within 0.1 eV of the edge.", "Spin–orbit coupling on its heavy atoms can change the masses markedly.", "Real 4f levels, which are left out, can lie within the gap, and then take the place of a band edge.", "Spin–orbit coupling splits a degenerate valence top, and can make the holes' density-of-states mass lighter.", "Coordinates of k are in the reciprocal axes of the conventional cell.", "The remaining notes are on the crystal's structure and ground state.", "Nd and Sm are calculated as trivalent, with their 4f electrons held in the core, so those moments and levels are left out. Their PAW files are pslibrary's, regenerated with an added f projector that was set by agreement with VASP.", "Sm's empty 4f level may really lie below the conduction band, and narrow the gap.", "The gap in r²SCAN+rVV10 is typically 20 to 30% too narrow, by our tests.", "With spin–orbit coupling a gap in r²SCAN+rVV10 is usually too narrow, so it needn't be nearer the real one than the gap without.", "The ground state's values with spin–orbit coupling are our DFT code's without it, plus the changes that VASP finds in r²SCAN, since our DFT code can't add it with our PAW files that hold 4f electrons in the core."], "caution": "The crystal's structure or ground state is in some doubt; see the notes after the results.", "values": {"electron_mass_mₑ": 0.49, "electron_masses_by_direction_mₑ": {"along b": 0.42, "along a": 0.42, "normal to the ab plane": 0.72}, "electron_density_of_states_mass_mₑ": 1.3, "effective_density_of_conduction_states_at_300_K_per_cm3": 3.8e+19, "conduction_bottom_at": "zone-boundary point k = (0, 1, 0)", "distance_to_the_next_conduction_band_eV": 0.21, "hole_mass_mₑ": 0.54, "hole_masses_by_direction_mₑ": {"along b": 0.39, "along a": 0.39, "normal to the ab plane": 2.3}, "hole_density_of_states_mass_mₑ": 1.1, "effective_density_of_valence_states_at_300_K_per_cm3": 2.8e+19, "valence_top_at": "Γ", "distance_to_the_next_valence_band_eV": 0.0}, "structure": {"cell": {"a": 7.951, "b": 13.772, "c": 8.854, "beta": 107.42}, "sites": [["Rb", "2a", 0, 0, 0], ["Rb", "4g", 0, 0.3324, 0], ["Nd", "4h", 0, 0.1665, 0.5], ["Sm", "2d", 0, 0.5, 0.5], ["Te", "4i", 0.2389, 0, 0.7076], ["Te", "8j", 0.2342, 0.3348, 0.7072]], "relaxed_in": "r²SCAN+rVV10", "starting_structure": "a calculated one from the Alexandria database"}, "ground_state": {"method": "r²SCAN+rVV10", "program": "our DFT code", "energy_above_hull_meV_per_atom": 0, "magnetic_order_without_4f_moments": "none"}, "notes_on_the_results": {"notes": ["Two bands meet at the valence top, to within 5 meV.", "The remaining notes are on the crystal's structure and ground state.", "The ground state's band edges weren't searched for again with spin–orbit coupling, so its gap with that may be too wide."]}, "run_times": {"this_property": ["Our DFT code, r²SCAN+rVV10 single point with band energies, 6 runs (12 atoms, 3×3×3 k-mesh): from 8 s (bands at 38 k-points) to 64 s (bands at 320 k-points) on 16 vCPUs, summing to 2.9 min.", "BoltzTraP2, band interpolation and Boltzmann transport (12 atoms, 6 bands, 773 irreducible k-points): 15 s on 4 vCPUs (AMD EPYC).", "Together these used 47 vCPU-minutes."]}}